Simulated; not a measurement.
{"material": "TiPt₈ on 6H-SiC(0001)", "family": "contacts to silicon carbide", "design": {"semiconductor": "6H-SiC", "face": "(0001)", "contact": "TiPt8"}, "name": "TiPt₈ on 6H-SiC(0001)", "semiconductor": "6H-SiC", "semiconductor_face": "(0001)", "contact": "TiPt8", "contact_structure": "relaxed from COD 1522696", "contact_space_group": "I4/mmm", "spin": "none, so any magnetic order is left out", "terminating_element": null, "segregated_element": null, "method": "Periodic cells of alternating semiconductor and contact, each with two interfaces and its own orientation of the contact, which takes the strain. The learned potential PET-MAD chose each cell's endings and arrangement. Our DFT code then relaxed all but the semiconductor's middle in r²SCAN (PAW, 480 eV). A barrier joins r²SCAN's Fermi level to the bulk's HSE06 band edges through the electrostatic potential in that middle, with spin–orbit coupling in the valence edge. It is the named face's, and the interface energy is the mean of that face's and the opposite one's. The interface energy is against the bulk semiconductor and the strained contact, whose strain energy is the learned potential's, at the chemical potentials given, which are in the middle of any range that is left free, and against the pure element for any added atoms. That with no reservoir has each cell at the potentials that favour it least, of those that the two crystals allow. A relaxation has settled once its forces are under 0.12 eV/Å and the next step promises under 0.03 eV, or once they are under 0.35 eV/Å and two steps have gained under 0.03 eV.", "check_against_measurements": {"summary": "This method failed its comparison with measurements on such contacts. Against 8 published barriers of cleanly laid or reacted contacts on bare 6H-SiC, it was 0.39 eV off (root mean square), and 0.18 eV too high on average. Seven more, on oxygen-covered 3C-SiC, were 0.71 eV too low. Over all 15, the difference between two contacts was 0.51 eV off, which is worse than the 0.41 eV of predicting none, and had the right sign in only 12 of 23 pairs that differ by 0.2 eV or more. Most compounds, and interface energies, are unchecked. The calculated gaps are 0.11 to 0.14 eV under the measured ones in Hara's thesis (Kyoto University). So these values are this method's, and aren't known to be a real contact's.", "properties": {}}, "notes": ["on this polar face the barrier is rough, as the potential's slope in the semiconductor's middle is followed in a straight line to the face", "every interface is clean and at 0 K; the search lets the outer 3 to 4 Å of each crystal mix, which for a reactive metal can take up most or all of the contact, as that may be only 11 Å thick", "the search is short and can miss the lowest arrangement, and the barriers have no image lowering or band bending", "the k-mesh is shifted to leave out the zone's centre, so states at a band's very edge aren't sampled; a negative barrier means that the Fermi level lies in the band, and its size is rough", "VASP supplied the band edges' small steps from the k-mesh to the true extrema, and the spin–orbit shift", "the search could add or remove outer atoms, so the element that meets the contact needn't be the one that usually ends this face"], "electron_barrier_eV": 1.51, "hole_barrier_eV": 1.4, "hse06_band_gap_eV": 2.91, "interface_energy_J_per_m2": 0.48, "interface_energy_with_no_reservoir_J_per_m2": 1.08, "values_are": "means over the cells", "cells_without_a_result": 0, "barrier_standard_error_eV": 0.19, "barrier_standard_error_is": "from the 0.27 eV by which such a contact's cells usually scatter", "chemical_potentials_against_the_elements_eV": {"Si": -0.36, "C": -0.36, "Ti": -2.2, "Pt": -0.28}, "cells": [{"contact_face": "(110)", "contact_strains_percent": [0.4, -5.7], "area_angstrom2": 65.6, "formula": "C64Pt54Si76Ti6", "electron_barrier_eV": 1.64, "hole_barrier_eV": 1.27, "interface_energy_J_per_m2": 0.26, "rough_electron_barrier_at_the_opposite_face_eV": 0.46, "k_mesh": [4, 4, 1], "largest_force_eV_per_angstrom": 0.087, "relaxation_settled": true, "thickest_mixed_layer_angstrom": 1.5, "contact_atoms": 60, "contact_atoms_over_3.6_angstrom_from_the_semiconductors": 29, "structure_from_the_learned_potential": {"lattice_angstrom": [[-6.153, 0.0, 0.0], [3.077, -10.658, 0.0], [3.194, -2.873, 36.992]], "species": ["Pt", "Pt", "Pt", "Pt", "Pt", "Pt", "Pt", "Pt", "Pt", "Si", "Si", "Pt", "Pt", "Pt", "Pt", "Pt", "Pt", "Pt", "Si", "Si", "Si", "Si", "Si", "Si", "Si", "Si", "C", "C", "C", "C", "C", "C", "C", "C", "Si", "Si", "Si", "Si", "Si", "Si", "Si", "Si", "C", "C", "C", "C", "C", "C", "C", "C", "Si", "Si", "Si", "Si", "Si", "Si", "Si", "Si", "C", "C", "C", "C", "C", "C", "C", "C", "Si", "Si", "Si", "Si", "Si", "Si", "Si", "Si", "C", "C", "C", "C", "C", "C", "C", "C", "Si", "Si", "Si", "Si", "Si", "Si", "Si", "Si", "C", "C", "C", "C", "C", "C", "C", "C", "Si", "Si", "Si", "Si", "Si", "Si", "Si", "Si", "C", "C", "C", "C", "C", "C", "C", "C", "Si", "Si", "Si", "Si", "Si", "Si", "Si", "Si", "C", "C", "C", "C", "C", "C", "C", "C", "Si", "Si", "Si", "Si", "Si", "Si", "Si", "Si", "C", "C", "C", "C", "C", "C", "C", "C", "Si", "Si", "Si", "Si", "Si", "Si", "Si", "Si", "Pt", "Pt", "Pt", "Pt", "Pt", "Pt", "Pt", "Pt", "Si", "Si", "Pt", "Pt", "Pt", "Pt", "Pt", "Pt", "Ti", "Ti", "Ti", "Pt", "Pt", "Pt", "Pt", "Pt", "Pt", "Pt", "Pt", "Pt", "Pt", "Pt", "Pt", "Pt", "Pt", "Pt", "Pt", "Pt", "Pt", "Ti", "Ti", "Ti", "Pt", "Pt", "Pt", "Pt", "Pt", "Pt"], "cartesian_positions_angstrom": [[2.154, -10.22, -13.863], [1.128, -6.485, -13.753], [-2.287, -1.975, -13.809], [-3.566, -4.267, -13.709], [-2.636, -7.865, -13.78], [-1.325, -5.579, -13.71], [-0.308, -9.034, -13.686], [0.122, -3.351, -13.478], [-4.634, -0.794, -13.587], [-0.458, -1.397, -12.476], [1.597, -8.36, -12.502], [-1.386, -4.314, -11.23], [-0.091, -7.008, -11.222], [-3.177, -1.791, -11.186], [-3.027, -6.913, -11.185], [-4.678, -4.223, -11.144], [-1.573, -9.962, -11.161], [1.658, -10.28, -11.064], [0.054, -8.948, -9.874], [-3.098, -8.858, -9.836], [1.498, -6.104, -9.782], [-2.989, -3.563, -9.724], [-4.824, -1.079, -9.702], [-1.53, -6.064, -9.693], [-0.008, -3.207, -9.661], [-1.424, -1.321, -9.566], [0.0, -8.89, -7.96], [-3.08, -8.877, -7.94], [1.53, -6.205, -7.91], [-1.534, -6.197, -7.859], [-3.065, -3.553, -7.851], [-4.622, -0.889, -7.851], [0.009, -3.548, -7.812], [-1.547, -0.919, -7.772], [1.532, -7.996, -7.293], [-1.534, -8.002, -7.285], [-0.007, -10.653, -7.246], [-3.086, -5.328, -7.229], [0.01, -5.319, -7.22], [3.071, -10.651, -7.229], [-4.608, -2.662, -7.2], [-1.531, -2.687, -7.154], [-1.539, -7.996, -5.384], [-3.082, -5.334, -5.35], [-4.609, -2.663, -5.328], [1.535, -7.994, -5.387], [0.002, -5.332, -5.343], [-1.541, -2.676, -5.298], [-3.082, 0.009, -5.355], [-0.001, 0.009, -5.347], [-3.078, -8.876, -4.723], [1.536, -6.225, -4.714], [0.005, -3.557, -4.696], [-0.001, -8.878, -4.724], [-1.538, -6.223, -4.718], [-3.08, -3.559, -4.694], [-4.614, -0.881, -4.709], [-1.542, -0.883, -4.709], [-3.077, -8.882, -2.831], [1.538, -6.217, -2.831], [0.0, -3.553, -2.831], [0.0, -8.882, -2.831], [-1.538, -6.217, -2.831], [-3.077, -3.553, -2.831], [-4.615, -0.888, -2.831], [-1.538, -0.888, -2.831], [1.538, -9.77, -2.204], [0.0, -7.105, -2.204], [-1.538, -4.441, -2.204], [-1.538, -9.77, -2.204], [-3.077, -7.105, -2.204], [-4.615, -4.441, -2.204], [0.0, -1.776, -2.204], [-3.077, -1.776, -2.204], [1.538, -9.77, -0.317], [0.0, -7.105, -0.317], [-1.538, -4.441, -0.317], [-1.538, -9.77, -0.317], [-3.077, -7.105, -0.317], [-4.615, -4.441, -0.317], [0.0, -1.776, -0.317], [-3.077, -1.776, -0.317], [-1.538, -7.993, 0.314], [-3.077, -5.329, 0.314], [-4.615, -2.664, 0.314], [1.538, -7.993, 0.314], [0.0, -5.329, 0.314], [-1.538, -2.664, 0.314], [-3.077, 0.0, 0.314], [0.0, 0.0, 0.314], [-1.538, -7.993, 2.206], [-3.077, -5.329, 2.206], [-4.615, -2.664, 2.206], [1.538, -7.993, 2.206], [0.0, -5.329, 2.206], [-1.538, -2.664, 2.206], [-3.077, 0.0, 2.206], [0.0, 0.0, 2.206], [1.538, -9.77, 2.831], [0.0, -7.105, 2.831], [-1.538, -4.441, 2.831], [-1.538, -9.77, 2.831], [-3.077, -7.105, 2.831], [-4.615, -4.441, 2.831], [0.0, -1.776, 2.831], [-3.077, -1.776, 2.831], [1.54, -9.772, 4.717], [-0.001, -7.104, 4.717], [-1.538, -4.439, 4.721], [-1.537, -9.768, 4.714], [-3.077, -7.101, 4.722], [-4.618, -4.44, 4.723], [0.0, -1.779, 4.719], [-3.075, -1.777, 4.714], [-3.076, -8.88, 5.346], [1.533, -6.217, 5.354], [-0.002, -3.552, 5.361], [0.003, -8.881, 5.343], [-1.536, -6.213, 5.354], [-3.078, -3.551, 5.35], [-4.613, -0.889, 5.338], [-1.538, -0.892, 5.35], [-4.609, -0.889, 7.213], [0.006, -8.878, 7.221], [-3.074, -8.879, 7.229], [-3.082, -3.552, 7.233], [-1.538, -0.891, 7.238], [-1.534, -6.207, 7.244], [1.528, -6.219, 7.244], [-0.005, -3.546, 7.257], [-6.138, -0.004, 7.847], [-0.007, -10.65, 7.854], [-1.528, -7.993, 7.853], [-3.089, -5.328, 7.859], [-4.612, -2.654, 7.873], [1.539, -7.998, 7.878], [-1.555, -2.667, 7.889], [0.003, -5.319, 7.904], [-6.117, -0.013, 9.727], [-0.009, -10.636, 9.733], [-3.108, -5.34, 9.736], [-1.515, -7.988, 9.736], [-4.61, -2.644, 9.759], [1.549, -8.015, 9.778], [-1.584, -2.664, 9.802], [0.005, -5.302, 9.828], [-1.536, -0.843, 10.334], [-1.569, -6.207, 10.357], [-3.033, -8.902, 10.382], [-0.002, -3.483, 10.43], [-3.132, -3.596, 10.45], [-0.001, -8.885, 10.454], [-4.591, -0.877, 10.458], [1.549, -6.25, 10.466], [-1.437, -0.319, 12.586], [-1.78, -6.504, 12.662], [0.149, -2.804, 12.694], [-2.882, -8.946, 12.719], [-3.543, -4.155, 12.771], [1.548, -6.684, 12.818], [-0.028, -8.862, 12.827], [-4.236, -0.735, 12.854], [-2.171, -2.383, 13.123], [-0.122, -5.045, 13.098], [-0.016, -1.126, 14.967], [-1.59, -3.642, 15.036], [1.977, -8.375, 15.025], [-0.56, -7.21, 15.044], [-2.649, -0.147, 15.075], [0.983, -4.799, 15.116], [-1.791, -9.54, 15.103], [-2.882, -6.037, 15.152], [-3.99, -2.443, 15.182], [-2.362, -7.793, 17.007], [-4.431, -0.666, 17.062], [-3.358, -4.22, 17.055], [2.425, -10.142, 17.091], [0.382, -3.02, 17.097], [1.425, -6.595, 17.124], [0.017, -8.973, 17.114], [-2.041, -1.862, 17.122], [-0.999, -5.433, 17.116], [1.926, -8.365, 19.179], [-0.126, -1.251, 19.176], [0.907, -4.816, 19.197], [-2.544, -0.087, 19.188], [-1.506, -3.657, 19.195], [-0.489, -7.186, 19.193], [-1.845, -9.54, 19.214], [-3.895, -2.455, 19.232], [-2.869, -6.009, 19.214], [-4.408, -0.624, 21.154], [-3.382, -4.26, 21.156], [-2.366, -7.769, 21.13], [2.512, -10.122, 21.206], [0.438, -3.003, 21.191], [1.508, -6.584, 21.226], [-0.044, -8.964, 21.2], [-2.088, -1.904, 21.2], [-1.119, -5.441, 21.266]]}, "structure_relaxed_in_r2scan": {"lattice_angstrom": [[-6.153, 0.0, 0.0], [3.077, -10.658, 0.0], [3.288, -2.874, 37.027]], "species": ["Pt", "Pt", "Pt", "Pt", "Pt", "Pt", "Pt", "Pt", "Pt", "Si", "Si", "Pt", "Pt", "Pt", "Pt", "Pt", "Pt", "Pt", "Si", "Si", "Si", "Si", "Si", "Si", "Si", "Si", "C", "C", "C", "C", "C", "C", "C", "C", "Si", "Si", "Si", "Si", "Si", "Si", "Si", "Si", "C", "C", "C", "C", "C", "C", "C", "C", "Si", "Si", "Si", "Si", "Si", "Si", "Si", "Si", "C", "C", "C", "C", "C", "C", "C", "C", "Si", "Si", "Si", "Si", "Si", "Si", "Si", "Si", "C", "C", "C", "C", "C", "C", "C", "C", "Si", "Si", "Si", "Si", "Si", "Si", "Si", "Si", "C", "C", "C", "C", "C", "C", "C", "C", "Si", "Si", "Si", "Si", "Si", "Si", "Si", "Si", "C", "C", "C", "C", "C", "C", "C", "C", "Si", "Si", "Si", "Si", "Si", "Si", "Si", "Si", "C", "C", "C", "C", "C", "C", "C", "C", "Si", "Si", "Si", "Si", "Si", "Si", "Si", "Si", "C", "C", "C", "C", "C", "C", "C", "C", "Si", "Si", "Si", "Si", "Si", "Si", "Si", "Si", "Pt", "Pt", "Pt", "Pt", "Pt", "Pt", "Pt", "Pt", "Si", "Si", "Pt", "Pt", "Pt", "Pt", "Pt", "Pt", "Ti", "Ti", "Ti", "Pt", "Pt", "Pt", "Pt", "Pt", "Pt", "Pt", "Pt", "Pt", "Pt", "Pt", "Pt", "Pt", "Pt", "Pt", "Pt", "Pt", "Pt", "Ti", "Ti", "Ti", "Pt", "Pt", "Pt", "Pt", "Pt", "Pt"], "cartesian_positions_angstrom": [[2.096, -10.211, -13.864], [1.058, -6.451, -13.751], [-2.371, -1.956, -13.847], [-3.628, -4.243, -13.699], [-2.714, -7.855, -13.765], [-1.409, -5.574, -13.736], [-0.407, -9.061, -13.744], [0.064, -3.371, -13.455], [-4.725, -0.792, -13.623], [-0.55, -1.407, -12.498], [1.475, -8.373, -12.548], [-1.379, -4.341, -11.229], [-0.043, -6.969, -11.203], [-3.154, -1.814, -11.218], [-3.008, -7.011, -11.163], [-4.681, -4.208, -11.148], [-1.56, -10.008, -11.164], [1.654, -10.241, -11.056], [0.039, -8.919, -9.895], [-3.062, -8.898, -9.829], [1.554, -6.079, -9.794], [-2.964, -3.554, -9.731], [-4.787, -1.129, -9.714], [-1.542, -6.074, -9.702], [-0.024, -3.2, -9.656], [-1.46, -1.34, -9.594], [0.008, -8.885, -7.968], [-3.069, -8.885, -7.938], [1.545, -6.2, -7.911], [-1.526, -6.198, -7.863], [-3.054, -3.557, -7.852], [-4.613, -0.897, -7.856], [0.015, -3.546, -7.804], [-1.543, -0.92, -7.788], [1.54, -7.994, -7.299], [-1.524, -8.004, -7.288], [0.001, -10.65, -7.261], [-3.076, -5.327, -7.226], [0.021, -5.316, -7.229], [3.077, -10.657, -7.241], [-4.599, -2.666, -7.2], [-1.526, -2.681, -7.159], [-1.533, -7.994, -5.381], [-3.076, -5.329, -5.343], [-4.602, -2.66, -5.324], [1.541, -7.991, -5.386], [0.008, -5.33, -5.344], [-1.535, -2.671, -5.298], [-3.076, 0.012, -5.36], [0.004, 0.008, -5.351], [-3.074, -8.877, -4.727], [1.541, -6.224, -4.717], [0.01, -3.556, -4.701], [0.004, -8.878, -4.727], [-1.533, -6.222, -4.72], [-3.073, -3.555, -4.695], [-4.609, -0.878, -4.714], [-1.538, -0.881, -4.713], [-3.077, -8.882, -2.831], [1.538, -6.217, -2.831], [0.0, -3.553, -2.831], [0.0, -8.882, -2.831], [-1.538, -6.217, -2.831], [-3.077, -3.553, -2.831], [-4.615, -0.888, -2.831], [-1.538, -0.888, -2.831], [1.538, -9.77, -2.204], [0.0, -7.105, -2.204], [-1.538, -4.441, -2.204], [-1.538, -9.77, -2.204], [-3.077, -7.105, -2.204], [-4.615, -4.441, -2.204], [0.0, -1.776, -2.204], [-3.077, -1.776, -2.204], [1.538, -9.77, -0.317], [0.0, -7.105, -0.317], [-1.538, -4.441, -0.317], [-1.538, -9.77, -0.317], [-3.077, -7.105, -0.317], [-4.615, -4.441, -0.317], [0.0, -1.776, -0.317], [-3.077, -1.776, -0.317], [-1.538, -7.993, 0.314], [-3.077, -5.329, 0.314], [-4.615, -2.664, 0.314], [1.538, -7.993, 0.314], [0.0, -5.329, 0.314], [-1.538, -2.664, 0.314], [-3.077, 0.0, 0.314], [0.0, 0.0, 0.314], [-1.538, -7.993, 2.206], [-3.077, -5.329, 2.206], [-4.615, -2.664, 2.206], [1.538, -7.993, 2.206], [0.0, -5.329, 2.206], [-1.538, -2.664, 2.206], [-3.077, 0.0, 2.206], [0.0, 0.0, 2.206], [1.538, -9.77, 2.831], [0.0, -7.105, 2.831], [-1.538, -4.441, 2.831], [-1.538, -9.77, 2.831], [-3.077, -7.105, 2.831], [-4.615, -4.441, 2.831], [0.0, -1.776, 2.831], [-3.077, -1.776, 2.831], [1.539, -9.772, 4.713], [-0.002, -7.104, 4.712], [-1.539, -4.439, 4.716], [-1.538, -9.768, 4.711], [-3.078, -7.102, 4.719], [-4.62, -4.44, 4.718], [-0.002, -1.778, 4.714], [-3.077, -1.777, 4.71], [-3.077, -8.879, 5.346], [1.531, -6.216, 5.353], [-0.004, -3.551, 5.358], [0.002, -8.879, 5.341], [-1.537, -6.212, 5.353], [-3.08, -3.552, 5.346], [-4.615, -0.888, 5.337], [-1.54, -0.89, 5.349], [-4.612, -0.886, 7.209], [0.005, -8.876, 7.218], [-3.075, -8.878, 7.228], [-3.086, -3.556, 7.225], [-1.542, -0.889, 7.234], [-1.537, -6.21, 7.242], [1.526, -6.217, 7.239], [-0.007, -3.547, 7.253], [-6.143, -0.003, 7.849], [-0.01, -10.647, 7.852], [-1.53, -7.994, 7.859], [-3.091, -5.33, 7.863], [-4.612, -2.65, 7.865], [1.538, -7.994, 7.878], [-1.562, -2.667, 7.881], [0.0, -5.32, 7.903], [-6.13, -0.011, 9.731], [-0.016, -10.636, 9.732], [-3.106, -5.34, 9.746], [-1.519, -7.994, 9.746], [-4.606, -2.638, 9.752], [1.546, -8.003, 9.776], [-1.587, -2.663, 9.786], [-0.002, -5.307, 9.827], [-1.547, -0.852, 10.338], [-1.571, -6.211, 10.37], [-3.047, -8.902, 10.384], [-0.004, -3.488, 10.401], [-3.128, -3.59, 10.437], [0.005, -8.883, 10.444], [-4.603, -0.871, 10.453], [1.54, -6.243, 10.479], [-1.512, -0.405, 12.604], [-1.739, -6.615, 12.67], [0.234, -2.768, 12.625], [-3.009, -8.949, 12.723], [-3.536, -4.153, 12.758], [1.518, -6.622, 12.871], [0.034, -8.848, 12.825], [-4.277, -0.628, 12.85], [-2.05, -2.51, 13.122], [-0.239, -4.976, 13.117], [-0.014, -1.129, 14.946], [-1.53, -3.67, 15.084], [1.992, -8.327, 15.05], [-0.535, -7.235, 15.055], [-2.652, -0.101, 15.065], [1.025, -4.797, 15.073], [-1.812, -9.531, 15.08], [-2.837, -6.006, 15.122], [-3.958, -2.437, 15.16], [-2.35, -7.789, 17.0], [-4.427, -0.667, 17.037], [-3.35, -4.22, 17.049], [2.425, -10.133, 17.071], [0.402, -3.03, 17.094], [1.436, -6.586, 17.14], [0.028, -8.97, 17.137], [-2.013, -1.847, 17.088], [-0.981, -5.445, 17.114], [1.929, -8.368, 19.202], [-0.127, -1.253, 19.172], [0.915, -4.814, 19.207], [-2.535, -0.088, 19.194], [-1.493, -3.66, 19.189], [-0.474, -7.184, 19.211], [-1.835, -9.543, 19.23], [-3.884, -2.45, 19.23], [-2.86, -6.013, 19.224], [-4.402, -0.633, 21.124], [-3.37, -4.246, 21.124], [-2.364, -7.782, 21.136], [2.519, -10.124, 21.228], [0.441, -3.002, 21.203], [1.52, -6.568, 21.256], [-0.029, -8.969, 21.233], [-2.083, -1.905, 21.205], [-1.135, -5.466, 21.292]]}}, {"contact_face": "(211)", "contact_strains_percent": [0.5, -3.1], "area_angstrom2": 49.2, "formula": "C54Pt37Si60Ti5", "electron_barrier_eV": 1.37, "hole_barrier_eV": 1.54, "interface_energy_J_per_m2": 0.71, "rough_electron_barrier_at_the_opposite_face_eV": 1.33, "k_mesh": [4, 4, 1], "largest_force_eV_per_angstrom": 0.105, "relaxation_settled": true, "thickest_mixed_layer_angstrom": 0.3, "contact_atoms": 42, "contact_atoms_over_3.6_angstrom_from_the_semiconductors": 24, "structure_from_the_learned_potential": {"lattice_angstrom": [[-3.077, -5.329, 0.0], [6.153, -5.329, 0.0], [-0.044, -3.086, 38.045]], "species": ["Pt", "Pt", "Pt", "Ti", "Pt", "Pt", "Pt", "Pt", "Pt", "Pt", "Pt", "Si", "Si", "Si", "Si", "Si", "C", "C", "C", "C", "C", "C", "Si", "Si", "Si", "Si", "Si", "Si", "C", "C", "C", "C", "C", "C", "Si", "Si", "Si", "Si", "Si", "Si", "C", "C", "C", "C", "C", "C", "Si", "Si", "Si", "Si", "Si", "Si", "C", "C", "C", "C", "C", "C", "Si", "Si", "Si", "Si", "Si", "Si", "C", "C", "C", "C", "C", "C", "Si", "Si", "Si", "Si", "Si", "Si", "C", "C", "C", "C", "C", "C", "Si", "Si", "Si", "Si", "Si", "Si", "C", "C", "C", "C", "C", "C", "Si", "Si", "Si", "Si", "Si", "Si", "C", "C", "C", "C", "C", "C", "Si", "Si", "Si", "Si", "Si", "Si", "C", "C", "C", "C", "C", "C", "Si", "Si", "Si", "Si", "Si", "Si", "Pt", "Si", "Pt", "Pt", "Pt", "Pt", "Pt", "Ti", "Ti", "Pt", "Pt", "Pt", "Pt", "Pt", "Pt", "Pt", "Pt", "Pt", "Ti", "Pt", "Pt", "Pt", "Pt", "Pt", "Pt", "Pt", "Pt", "Ti", "Pt", "Pt", "Pt", "Pt"], "cartesian_positions_angstrom": [[4.119, -3.946, -16.002], [-0.005, -0.409, -15.84], [2.049, -2.222, -15.795], [1.52, -4.654, -15.262], [3.63, -6.367, -14.899], [-0.47, -2.978, -14.918], [-1.187, -5.574, -13.884], [3.01, -8.894, -13.732], [3.273, -3.681, -13.502], [1.391, -6.395, -13.379], [-0.034, -1.97, -12.398], [3.474, -7.008, -12.315], [1.347, -4.247, -12.275], [-0.558, -7.184, -12.249], [4.842, -4.944, -12.245], [-1.331, -3.987, -12.221], [3.099, -7.105, -10.42], [-0.065, -7.113, -10.416], [1.518, -4.443, -10.402], [-1.518, -4.404, -10.389], [4.655, -4.482, -10.396], [0.002, -1.772, -10.271], [1.52, -6.235, -9.848], [3.083, -3.575, -9.817], [3.084, -8.874, -9.778], [-1.559, -6.193, -9.748], [4.623, -6.233, -9.704], [0.014, -3.534, -9.702], [1.531, -6.225, -7.923], [3.078, -3.558, -7.908], [3.079, -8.879, -7.881], [-1.536, -6.201, -7.859], [0.005, -3.558, -7.833], [4.607, -6.219, -7.835], [1.535, -7.994, -7.26], [3.062, -5.331, -7.25], [1.547, -2.66, -7.24], [0.008, -5.336, -7.233], [3.074, -10.653, -7.227], [-1.54, -2.668, -7.219], [1.536, -7.994, -5.357], [0.004, -5.333, -5.342], [4.613, -7.996, -5.334], [3.068, -5.328, -5.352], [1.542, -2.663, -5.347], [-0.001, 0.002, -5.339], [3.076, -3.553, -4.722], [-1.537, -6.217, -4.719], [3.073, -8.881, -4.718], [1.538, -6.22, -4.719], [0.003, -3.554, -4.72], [4.611, -6.215, -4.721], [3.077, -3.553, -2.831], [-1.538, -6.217, -2.831], [3.077, -8.882, -2.831], [1.538, -6.217, -2.831], [0.0, -3.553, -2.831], [4.615, -6.217, -2.831], [1.538, -4.441, -2.204], [0.0, -1.776, -2.204], [4.615, -4.441, -2.204], [0.0, -7.105, -2.204], [-1.538, -4.441, -2.204], [3.077, -7.105, -2.204], [1.538, -4.441, -0.317], [0.0, -1.776, -0.317], [4.615, -4.441, -0.317], [0.0, -7.105, -0.317], [-1.538, -4.441, -0.317], [3.077, -7.105, -0.317], [1.538, -7.993, 0.314], [0.0, -5.329, 0.314], [4.615, -7.993, 0.314], [3.077, -5.329, 0.314], [1.538, -2.664, 0.314], [0.0, 0.0, 0.314], [1.538, -7.993, 2.206], [0.0, -5.329, 2.206], [4.615, -7.993, 2.206], [3.077, -5.329, 2.206], [1.538, -2.664, 2.206], [0.0, 0.0, 2.206], [1.538, -4.441, 2.831], [0.0, -1.776, 2.831], [4.615, -4.441, 2.831], [0.0, -7.105, 2.831], [-1.538, -4.441, 2.831], [3.077, -7.105, 2.831], [1.54, -4.443, 4.72], [0.0, -1.771, 4.72], [4.61, -4.44, 4.715], [0.0, -7.108, 4.728], [-1.536, -4.437, 4.718], [3.078, -7.104, 4.718], [3.074, -3.558, 5.357], [-1.538, -6.212, 5.349], [3.071, -8.884, 5.337], [1.542, -6.219, 5.354], [0.006, -3.548, 5.344], [4.612, -6.211, 5.346], [3.062, -8.888, 7.214], [0.013, -3.539, 7.232], [-1.536, -6.204, 7.238], [4.61, -6.211, 7.237], [1.545, -6.223, 7.246], [3.072, -3.568, 7.254], [4.598, -7.998, 7.808], [0.011, -5.321, 7.857], [1.531, -8.004, 7.873], [1.558, -2.643, 7.877], [-0.004, 0.007, 7.873], [3.076, -5.343, 7.912], [4.567, -8.018, 9.667], [0.026, -5.294, 9.738], [1.51, -8.015, 9.752], [3.065, -10.638, 9.776], [1.579, -2.606, 9.786], [3.08, -5.376, 9.864], [0.002, -3.482, 10.267], [4.671, -6.292, 10.398], [1.5, -6.268, 10.453], [-1.525, -6.13, 10.455], [3.04, -8.856, 10.454], [3.081, -3.57, 10.476], [-0.611, -2.359, 12.305], [0.842, -4.29, 12.627], [-1.414, -5.301, 12.677], [1.032, -6.616, 12.775], [2.91, -8.582, 12.791], [3.163, -3.858, 12.82], [5.222, -5.573, 13.919], [1.454, -2.088, 14.03], [2.924, -6.419, 14.768], [-1.242, -2.847, 14.87], [0.903, -4.624, 14.899], [0.363, -7.173, 15.621], [2.402, -8.847, 15.623], [-1.72, -5.383, 15.684], [2.977, -4.344, 16.543], [4.954, -6.131, 16.622], [0.888, -2.548, 16.661], [2.486, -6.848, 17.471], [-1.678, -3.292, 17.57], [0.341, -5.057, 17.614], [1.977, -9.356, 18.41], [-2.11, -5.786, 18.497], [-0.109, -7.595, 18.492], [4.537, -6.57, 19.331], [0.367, -3.061, 19.408], [2.438, -4.802, 19.414], [-2.084, -3.8, 20.287], [-0.07, -5.541, 20.38], [1.928, -7.307, 20.277], [0.48, -0.952, 21.263], [2.499, -2.729, 21.253], [4.558, -4.505, 21.285]]}, "structure_relaxed_in_r2scan": {"lattice_angstrom": [[-3.077, -5.329, 0.0], [6.153, -5.329, 0.0], [-0.055, -3.064, 37.992]], "species": ["Pt", "Pt", "Pt", "Ti", "Pt", "Pt", "Pt", "Pt", "Pt", "Pt", "Pt", "Si", "Si", "Si", "Si", "Si", "C", "C", "C", "C", "C", "C", "Si", "Si", "Si", "Si", "Si", "Si", "C", "C", "C", "C", "C", "C", "Si", "Si", "Si", "Si", "Si", "Si", "C", "C", "C", "C", "C", "C", "Si", "Si", "Si", "Si", "Si", "Si", "C", "C", "C", "C", "C", "C", "Si", "Si", "Si", "Si", "Si", "Si", "C", "C", "C", "C", "C", "C", "Si", "Si", "Si", "Si", "Si", "Si", "C", "C", "C", "C", "C", "C", "Si", "Si", "Si", "Si", "Si", "Si", "C", "C", "C", "C", "C", "C", "Si", "Si", "Si", "Si", "Si", "Si", "C", "C", "C", "C", "C", "C", "Si", "Si", "Si", "Si", "Si", "Si", "C", "C", "C", "C", "C", "C", "Si", "Si", "Si", "Si", "Si", "Si", "Pt", "Si", "Pt", "Pt", "Pt", "Pt", "Pt", "Ti", "Ti", "Pt", "Pt", "Pt", "Pt", "Pt", "Pt", "Pt", "Pt", "Pt", "Ti", "Pt", "Pt", "Pt", "Pt", "Pt", "Pt", "Pt", "Pt", "Ti", "Pt", "Pt", "Pt", "Pt"], "cartesian_positions_angstrom": [[4.138, -3.954, -15.984], [0.016, -0.411, -15.814], [2.073, -2.234, -15.781], [1.536, -4.681, -15.249], [3.665, -6.37, -14.832], [-0.434, -2.983, -14.933], [-1.128, -5.562, -13.89], [3.028, -8.916, -13.717], [3.251, -3.677, -13.503], [1.384, -6.424, -13.373], [-0.036, -1.947, -12.408], [3.478, -7.027, -12.324], [1.342, -4.266, -12.284], [-0.584, -7.185, -12.236], [4.835, -4.9, -12.237], [-1.324, -3.974, -12.217], [3.093, -7.09, -10.428], [-0.072, -7.108, -10.415], [1.499, -4.443, -10.406], [-1.519, -4.403, -10.388], [4.64, -4.471, -10.394], [-0.004, -1.766, -10.274], [1.514, -6.23, -9.848], [3.067, -3.57, -9.814], [3.083, -8.868, -9.781], [-1.561, -6.189, -9.743], [4.617, -6.226, -9.705], [0.005, -3.531, -9.701], [1.529, -6.225, -7.923], [3.072, -3.558, -7.908], [3.078, -8.876, -7.885], [-1.539, -6.199, -7.858], [0.001, -3.556, -7.835], [4.607, -6.219, -7.838], [1.533, -7.994, -7.263], [3.061, -5.332, -7.254], [1.543, -2.658, -7.243], [0.008, -5.335, -7.234], [3.075, -10.651, -7.229], [-1.541, -2.667, -7.222], [1.538, -7.996, -5.36], [0.007, -5.334, -5.343], [4.614, -7.997, -5.336], [3.07, -5.33, -5.355], [1.543, -2.664, -5.349], [0.002, 0.002, -5.34], [3.076, -3.553, -4.722], [-1.535, -6.217, -4.718], [3.074, -8.881, -4.717], [1.538, -6.22, -4.719], [0.003, -3.555, -4.72], [4.612, -6.216, -4.721], [3.077, -3.553, -2.831], [-1.538, -6.217, -2.831], [3.077, -8.882, -2.831], [1.538, -6.217, -2.831], [0.0, -3.553, -2.831], [4.615, -6.217, -2.831], [1.538, -4.441, -2.204], [0.0, -1.776, -2.204], [4.615, -4.441, -2.204], [0.0, -7.105, -2.204], [-1.538, -4.441, -2.204], [3.077, -7.105, -2.204], [1.538, -4.441, -0.317], [0.0, -1.776, -0.317], [4.615, -4.441, -0.317], [0.0, -7.105, -0.317], [-1.538, -4.441, -0.317], [3.077, -7.105, -0.317], [1.538, -7.993, 0.314], [0.0, -5.329, 0.314], [4.615, -7.993, 0.314], [3.077, -5.329, 0.314], [1.538, -2.664, 0.314], [0.0, 0.0, 0.314], [1.538, -7.993, 2.206], [0.0, -5.329, 2.206], [4.615, -7.993, 2.206], [3.077, -5.329, 2.206], [1.538, -2.664, 2.206], [0.0, 0.0, 2.206], [1.538, -4.441, 2.831], [0.0, -1.776, 2.831], [4.615, -4.441, 2.831], [0.0, -7.105, 2.831], [-1.538, -4.441, 2.831], [3.077, -7.105, 2.831], [1.542, -4.445, 4.72], [0.003, -1.774, 4.721], [4.613, -4.444, 4.714], [0.004, -7.11, 4.73], [-1.533, -4.44, 4.72], [3.08, -7.109, 4.719], [3.079, -3.563, 5.356], [-1.534, -6.216, 5.351], [3.075, -8.889, 5.338], [1.548, -6.221, 5.354], [0.011, -3.55, 5.345], [4.616, -6.215, 5.347], [3.069, -8.894, 7.217], [0.022, -3.543, 7.235], [-1.526, -6.208, 7.242], [4.619, -6.217, 7.238], [1.553, -6.226, 7.249], [3.08, -3.572, 7.254], [4.606, -8.005, 7.813], [0.021, -5.325, 7.864], [1.538, -8.009, 7.875], [1.57, -2.646, 7.886], [0.006, -0.002, 7.878], [3.088, -5.349, 7.916], [4.574, -8.032, 9.678], [0.041, -5.308, 9.748], [1.524, -8.025, 9.757], [3.078, -10.656, 9.783], [1.59, -2.618, 9.794], [3.099, -5.382, 9.878], [0.012, -3.498, 10.268], [4.682, -6.302, 10.404], [1.521, -6.282, 10.459], [-1.51, -6.137, 10.478], [3.049, -8.877, 10.458], [3.09, -3.572, 10.475], [-0.649, -2.443, 12.315], [0.878, -4.309, 12.624], [-1.419, -5.283, 12.697], [1.045, -6.608, 12.777], [2.882, -8.601, 12.799], [3.164, -3.809, 12.83], [5.22, -5.626, 13.839], [1.425, -2.064, 14.021], [2.899, -6.401, 14.75], [-1.298, -2.847, 14.908], [0.822, -4.596, 14.905], [0.323, -7.146, 15.611], [2.342, -8.85, 15.564], [-1.754, -5.368, 15.692], [2.936, -4.33, 16.508], [4.934, -6.098, 16.57], [0.871, -2.52, 16.655], [2.472, -6.869, 17.445], [-1.683, -3.275, 17.569], [0.339, -5.046, 17.616], [1.97, -9.352, 18.4], [-2.12, -5.765, 18.478], [-0.112, -7.583, 18.467], [4.539, -6.559, 19.293], [0.373, -3.045, 19.395], [2.451, -4.793, 19.358], [-2.091, -3.787, 20.284], [-0.073, -5.529, 20.36], [1.924, -7.287, 20.252], [0.488, -0.937, 21.237], [2.496, -2.737, 21.241], [4.567, -4.494, 21.262]]}}], "notes_on_the_results": {"notes": ["the search could add or remove atoms at the chemical potentials given, as if from a reservoir, and the interface energy includes what that gained; had the two crystals been their only source, with pure elements left over, the same cells would give 1.08 J/m², or less if those elements reacted in turn"]}, "run_times": ["structure search with the learned potential PET-MAD, 2 runs (156 to 200 atoms): 784 to 815 s each on 16 vCPUs (AMD EPYC).", "r²SCAN relaxation in our DFT code, 2 runs (156 to 200 atoms): 117 to 225 s each on 16 vCPUs (AMD EPYC, Intel Xeon).", "r²SCAN single point in our DFT code (200 atoms): 2,062 s on 16 vCPUs (Intel Xeon).", "r²SCAN single point in our DFT code (156 atoms): 202 s on 16 vCPUs (Intel Xeon)."]}